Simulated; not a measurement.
{"series": "Wet etching by H₃PO₄, with 3 further water molecules: Rings of O and Si(OH)₂", "what_changes": "the ring's size", "about": "These values are gathered from the members' own records, and the series may have further members that aren't given here. A pair of members is compared in the methods that have both. The methods disagree on it if two put it in opposite orders, each by more than any stated margin, and it's otherwise too close to tell if one is within that margin. Signs are counted likewise. A percentage is null where the mean size is within the margin. Agreement between methods doesn't show that they're right.", "quantities": [{"quantity": "the free-energy barrier at 25 °C, in kJ/mol, as the largest rise from the separate reactants, their complex or an intermediate", "methods_and_checks": ["Each cluster is a free molecule, whose name gives the bond that breaks after a dash, or as atoms 1 and 2 of its SMILES, and one step's rate isn't a film's etch rate. The functionals' values are def2-TZVPD single points by PySCF 2.15.1, in SMD water unless another continuum is named, on B3LYP-D4's structures, which a learned potential proposed, and with B3LYP-D4's vibrations. Any CCSD(T) is Psi4 1.11's DLPNO, with MP2's correction to the basis limit and ωB97M-V's solvation. The separate reactants are the cluster alone, and the etchant with its waters, each at 1 mol/L but for water, which is pure. Every method's barrier is along the path whose top is the lowest found by ωB97M-V, though it may start from a minimum beside that path, and every method's highest free energy is on that same path, which needn't be the lowest by the other methods. These calculations missed their check against measurements. ωB97M-V's barriers are 13 kJ/mol (17%) off on average for molecules in water, and order 49 of 53 clearly different pairs rightly, but its differences are about as far off as the measured ones are large. Against films' etch rates it's 27 kJ/mol (30%) off for Si, Ge and their compounds, and 44 (54%) too low for metals' oxides. It orders only 24 of 35 clear pairs of films rightly, and wrongly makes nitride faster than silica in dilute HF, and Ge slower than Si in H₂O₂."], "members": [{"member": "Si(OH)₂–O in the ring Si(OH)₂O(Si(OH)₂O)", "note": "Associative. Its record lists a doubt.", "ωB97M-V": 20.4, "PBE0-D3(BJ)": 14.2, "r²SCAN-D4": 13.0, "LC-ωPBE-D3(BJ)": 19.3, "ωB97M-V in C-PCM": 26.2}, {"member": "Si(OH)₂–O in the ring Si(OH)₂O(Si(OH)₂O)₂", "note": "Associative.", "ωB97M-V": 75.4, "PBE0-D3(BJ)": 74.6, "r²SCAN-D4": 72.1, "LC-ωPBE-D3(BJ)": 70.7, "ωB97M-V in C-PCM": 75.7}, {"member": "Si(OH)₂–O in the ring Si(OH)₂O(Si(OH)₂O)₃", "note": "Associative.", "ωB97M-V": 63.9, "PBE0-D3(BJ)": 75.2, "r²SCAN-D4": 68.9, "LC-ωPBE-D3(BJ)": 65.6, "ωB97M-V in C-PCM": 64.3}], "agreement": {"margin": 4.0, "all methods": {"on_each_member's_sign": {"agree": 3, "disagree": 0}, "on_each_pair's_order": {"agree": 2, "disagree": 0, "too_close_to_tell": 1}}, "PBE0-D3(BJ) against ωB97M-V": {"on_each_member's_sign": {"agree": 3, "disagree": 0}, "on_each_pair's_order": {"agree": 2, "disagree": 0, "too_close_to_tell": 1}, "mean_difference": 1.43, "mean_absolute_difference_as_percent_of_the_mean_size": 11.5, "mean_absolute_difference_in_changes_between_members_as_percent_of_their_mean_size": 31.8}, "r²SCAN-D4 against ωB97M-V": {"on_each_member's_sign": {"agree": 3, "disagree": 0}, "on_each_pair's_order": {"agree": 2, "disagree": 0, "too_close_to_tell": 1}, "mean_difference": -1.9, "mean_absolute_difference_as_percent_of_the_mean_size": 9.8, "mean_absolute_difference_in_changes_between_members_as_percent_of_their_mean_size": 22.5}, "LC-ωPBE-D3(BJ) against ωB97M-V": {"on_each_member's_sign": {"agree": 3, "disagree": 0}, "on_each_pair's_order": {"agree": 3, "disagree": 0}, "mean_difference": -1.37, "mean_absolute_difference_as_percent_of_the_mean_size": 4.7, "mean_absolute_difference_in_changes_between_members_as_percent_of_their_mean_size": 11.6}, "ωB97M-V in C-PCM against ωB97M-V": {"on_each_member's_sign": {"agree": 3, "disagree": 0}, "on_each_pair's_order": {"agree": 3, "disagree": 0}, "mean_difference": 2.17, "mean_absolute_difference_as_percent_of_the_mean_size": 4.1, "mean_absolute_difference_in_changes_between_members_as_percent_of_their_mean_size": 10.0}}}, {"quantity": "the path's highest free energy above the separate reactants at 25 °C, in kJ/mol", "methods_and_checks": ["Each cluster is a free molecule, whose name gives the bond that breaks after a dash, or as atoms 1 and 2 of its SMILES, and one step's rate isn't a film's etch rate. The functionals' values are def2-TZVPD single points by PySCF 2.15.1, in SMD water unless another continuum is named, on B3LYP-D4's structures, which a learned potential proposed, and with B3LYP-D4's vibrations. Any CCSD(T) is Psi4 1.11's DLPNO, with MP2's correction to the basis limit and ωB97M-V's solvation. The separate reactants are the cluster alone, and the etchant with its waters, each at 1 mol/L but for water, which is pure. Every method's barrier is along the path whose top is the lowest found by ωB97M-V, though it may start from a minimum beside that path, and every method's highest free energy is on that same path, which needn't be the lowest by the other methods. These calculations missed their check against measurements. ωB97M-V's barriers are 13 kJ/mol (17%) off on average for molecules in water, and order 49 of 53 clearly different pairs rightly, but its differences are about as far off as the measured ones are large. Against films' etch rates it's 27 kJ/mol (30%) off for Si, Ge and their compounds, and 44 (54%) too low for metals' oxides. It orders only 24 of 35 clear pairs of films rightly, and wrongly makes nitride faster than silica in dilute HF, and Ge slower than Si in H₂O₂."], "members": [{"member": "Si(OH)₂–O in the ring Si(OH)₂O(Si(OH)₂O)", "ωB97M-V": 19.7, "PBE0-D3(BJ)": 14.2, "r²SCAN-D4": 13.0, "LC-ωPBE-D3(BJ)": 19.3, "ωB97M-V in C-PCM": 18.4}, {"member": "Si(OH)₂–O in the ring Si(OH)₂O(Si(OH)₂O)₂", "ωB97M-V": 75.4, "PBE0-D3(BJ)": 67.8, "r²SCAN-D4": 63.2, "LC-ωPBE-D3(BJ)": 70.7, "ωB97M-V in C-PCM": 75.7}, {"member": "Si(OH)₂–O in the ring Si(OH)₂O(Si(OH)₂O)₃", "ωB97M-V": 56.9, "PBE0-D3(BJ)": 54.8, "r²SCAN-D4": 47.0, "LC-ωPBE-D3(BJ)": 56.6, "ωB97M-V in C-PCM": 52.8}], "agreement": {"margin": 4.0, "all methods": {"on_each_member's_sign": {"agree": 3, "disagree": 0}, "on_each_pair's_order": {"agree": 3, "disagree": 0}}, "PBE0-D3(BJ) against ωB97M-V": {"on_each_member's_sign": {"agree": 3, "disagree": 0}, "on_each_pair's_order": {"agree": 3, "disagree": 0}, "mean_difference": -5.07, "mean_absolute_difference_as_percent_of_the_mean_size": 10.0, "mean_absolute_difference_in_changes_between_members_as_percent_of_their_mean_size": 9.9}, "r²SCAN-D4 against ωB97M-V": {"on_each_member's_sign": {"agree": 3, "disagree": 0}, "on_each_pair's_order": {"agree": 3, "disagree": 0}, "mean_difference": -9.6, "mean_absolute_difference_as_percent_of_the_mean_size": 18.9, "mean_absolute_difference_in_changes_between_members_as_percent_of_their_mean_size": 9.9}, "LC-ωPBE-D3(BJ) against ωB97M-V": {"on_each_member's_sign": {"agree": 3, "disagree": 0}, "on_each_pair's_order": {"agree": 3, "disagree": 0}, "mean_difference": -1.8, "mean_absolute_difference_as_percent_of_the_mean_size": 3.6, "mean_absolute_difference_in_changes_between_members_as_percent_of_their_mean_size": 7.9}, "ωB97M-V in C-PCM against ωB97M-V": {"on_each_member's_sign": {"agree": 3, "disagree": 0}, "on_each_pair's_order": {"agree": 3, "disagree": 0}, "mean_difference": -1.7, "mean_absolute_difference_as_percent_of_the_mean_size": 3.7, "mean_absolute_difference_in_changes_between_members_as_percent_of_their_mean_size": 7.9}}}, {"quantity": "the free energy of the whole reaction with the neutral reagent, between separate molecules with no explicit water at 25 °C, in kJ/mol", "methods_and_checks": ["Each cluster is a free molecule, whose name gives the bond that breaks after a dash, or as atoms 1 and 2 of its SMILES, and one step's rate isn't a film's etch rate. The functionals' values are def2-TZVPD single points by PySCF 2.15.1, in SMD water unless another continuum is named, on B3LYP-D4's structures, which a learned potential proposed, and with B3LYP-D4's vibrations. Any CCSD(T) is Psi4 1.11's DLPNO, with MP2's correction to the basis limit and ωB97M-V's solvation. The separate reactants are the cluster alone, and the etchant with its waters, each at 1 mol/L but for water, which is pure.", "Against eight measured equilibria, ωB97M-V's net reactions are 28 kJ/mol (109%) too favourable for the four in which HF replaces a borate's OH, and 6 (47%) off on average for the rest."], "members": [{"member": "Si(OH)₂–O in the ring Si(OH)₂O(Si(OH)₂O)", "ωB97M-V": -81.7, "PBE0-D3(BJ)": -83.4, "r²SCAN-D4": -86.0, "LC-ωPBE-D3(BJ)": -82.9, "CCSD(T)": -82.4, "ωB97M-V in C-PCM": -87.5}, {"member": "Si(OH)₂–O in the ring Si(OH)₂O(Si(OH)₂O)₂", "ωB97M-V": 6.8, "PBE0-D3(BJ)": -1.2, "r²SCAN-D4": -1.2, "LC-ωPBE-D3(BJ)": 4.7, "CCSD(T)": 8.6, "ωB97M-V in C-PCM": 2.2}, {"member": "Si(OH)₂–O in the ring Si(OH)₂O(Si(OH)₂O)₃", "ωB97M-V": 1.4, "PBE0-D3(BJ)": -8.1, "r²SCAN-D4": -7.8, "LC-ωPBE-D3(BJ)": -1.5, "ωB97M-V in C-PCM": -2.1}], "agreement": {"margin": 4.0, "all methods": {"on_each_member's_sign": {"agree": 1, "disagree": 0, "too_close_to_tell": 2}, "on_each_pair's_order": {"agree": 3, "disagree": 0}}, "PBE0-D3(BJ) against ωB97M-V": {"on_each_member's_sign": {"agree": 1, "disagree": 0, "too_close_to_tell": 2}, "on_each_pair's_order": {"agree": 3, "disagree": 0}, "mean_difference": -6.4, "mean_absolute_difference_as_percent_of_the_mean_size": 21.4, "mean_absolute_difference_in_changes_between_members_as_percent_of_their_mean_size": 8.8}, "r²SCAN-D4 against ωB97M-V": {"on_each_member's_sign": {"agree": 1, "disagree": 0, "too_close_to_tell": 2}, "on_each_pair's_order": {"agree": 3, "disagree": 0}, "mean_difference": -7.17, "mean_absolute_difference_as_percent_of_the_mean_size": 23.9, "mean_absolute_difference_in_changes_between_members_as_percent_of_their_mean_size": 5.5}, "LC-ωPBE-D3(BJ) against ωB97M-V": {"on_each_member's_sign": {"agree": 2, "disagree": 0, "too_close_to_tell": 1}, "on_each_pair's_order": {"agree": 3, "disagree": 0}, "mean_difference": -2.07, "mean_absolute_difference_as_percent_of_the_mean_size": 6.9, "mean_absolute_difference_in_changes_between_members_as_percent_of_their_mean_size": 1.9}, "ωB97M-V in C-PCM against ωB97M-V": {"on_each_member's_sign": {"agree": 1, "disagree": 0, "too_close_to_tell": 2}, "on_each_pair's_order": {"agree": 3, "disagree": 0}, "mean_difference": -4.63, "mean_absolute_difference_as_percent_of_the_mean_size": 15.5, "mean_absolute_difference_in_changes_between_members_as_percent_of_their_mean_size": 2.6}, "CCSD(T) against ωB97M-V": {"on_each_member's_sign": {"agree": 2, "disagree": 0}, "on_each_pair's_order": {"agree": 1, "disagree": 0}, "mean_difference": 0.55, "mean_absolute_difference_as_percent_of_the_mean_size": 2.8, "mean_absolute_difference_in_changes_between_members_as_percent_of_their_mean_size": 2.8}}}]}